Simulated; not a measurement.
{"formula": "La3Rh2Sn4", "space_group": "C2/m", "property": "plasma frequency and Fermi velocity", "method": {"name": "r²SCAN", "program": "The DFT code and BoltzTraP2 26.3.1", "known_error": "In our tests on 28 metals, its plasma frequencies missed the measured ones by 13% in the median and were mostly too high, most of all in the magnets Fe and FeSn, at 1.7 and 2.6 times the measured."}, "notes": ["BoltzTraP2 interpolated the bands from 746 irreducible k-points. The sums over the Fermi surface are at 300 K, without spin–orbit coupling. The plasma frequency is Drude's, unscreened. All electrons are taken to have one mean free path λ, which isn't calculated. Correlations that make electrons heavier are left out."], "structure": {"cell": {"a": 11.863, "b": 4.639, "c": 8.948, "beta": 106.4}, "sites": [["La", "2a", 0, 0, 0], ["La", "4i", 0.3731, 0, 0.3139], ["Rh", "4i", 0.3003, 0, 0.6197], ["Sn", "4i", 0.0958, 0, 0.3935], ["Sn", "4i", 0.2925, 0, 0.9194]], "relaxed_in": "r²SCAN", "starting_structure": "a calculated one from the Alexandria database"}, "values": {"plasma_frequency_eV": 2.51, "rms_fermi_velocity_1e5_m_per_s": 3.26, "resistivity_times_mean_free_path_1e-16_ohm_m2": 28.2, "lowest_plasma_frequency_eV": 1.79, "highest_plasma_frequency_eV": 2.84, "resistivity_times_mean_free_path_along_best_axis_1e-16_ohm_m2": 21.6, "resistivity_times_mean_free_path_along_worst_axis_1e-16_ohm_m2": 52.2}, "ground_state": {"method": "r²SCAN", "program": "dft", "energy_above_hull_meV_per_atom": 30, "magnetic_order": "none"}, "notes_on_the_results": {"notes": ["The plasma frequency is 2.84 eV at 10° from [10−1], 2.76 along b and 1.79 at 21° from the normal to the ab plane, with a root mean square of 2.51. On their own k-mesh, these sums have 0.59 states per eV and atom at the Fermi level.", "The resistivity times λ is 21.6 × 10⁻¹⁶ Ω m² at 19° from a, 24.4 along b and 52.2 at 19° from the normal to the ab plane, with a harmonic mean of 28.2."]}, "run_times": {"this_property": ["r²SCAN single point with band energies, 5 runs (9 atoms, 200 k-points): from 11 s (bands at 112 k-points) to 28 s (bands at 320 k-points) on 16 vCPUs (AMD EPYC), summing to 1.8 min.", "BoltzTraP2, band interpolation and Boltzmann transport, 3 runs (9 atoms, 6 bands): from 3 s (112 irreducible k-points) to 5 s (746 irreducible k-points) on 4 vCPUs (AMD EPYC), summing to 12 s.", "Together these used 30 vCPU-minutes."]}}